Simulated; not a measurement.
{"formula": "BaCu2Sb2Se6", "space_group": "P-1", "property": "relaxed structure and formation energy", "method": {"name": "r²SCAN+rVV10", "program": "dft"}, "notes": ["A learned potential took the relaxation's first steps, and DFT finished it. No distortion of lower symmetry was looked for, except any that an order of spins or orbitals brings, so the crystal may be unstable against one.", "The values with spin–orbit coupling rest on a further run, with no atom moved. All the others leave it out.", "The hull is built from a list of measured and predicted phases of these elements, in the same method. Most of those were relaxed by a learned potential and then loosely by DFT, which in a few left the potential's cell as it was.", "In our tests the cohesive energies of 22 transition metals missed by 0.4 eV per atom on average, and a compound carries its elements' errors in proportion.", "A label such as Se1 counts that element's sites, in the structure's order.", "The formation energy is relative to bcc Ba, fcc Cu, rhombohedral Sb and trigonal Se.", "Our list of phases has no other structure of this formula, so none was compared.", "r²SCAN+rVV10 puts Cu's and Ag's filled d levels too high, so such a compound's gap is typically 0.6 to 1.1 eV too narrow, and can close."], "caution": "Some of these results are doubtful; see the notes after them.", "values": {"formation_energy_eV_per_atom": -0.52, "energy_above_hull_meV_per_atom": 150, "cohesive_energy_eV_per_atom": 3.46, "band_gap_eV": 0.48, "gap_is_direct": false, "least_direct_gap_eV": 0.63, "density_g_per_cm3": 4.93, "volume_Å3_per_atom": 30.07, "magnetic_order": "none", "formation_energy_with_spin_orbit_eV_per_atom": -0.515, "band_gap_with_spin_orbit_eV": 0.46, "least_direct_gap_with_spin_orbit_eV": 0.62, "dimensions_of_bonding": 3, "is_polar": false, "nearest_neighbours_Å": {"Cu–Se": 2.38, "Sb–Se": 2.62, "Ba–Se": 3.25}, "neighbours": {"Ba": "8 Se (6 at 3.25 to 3.28 and 2 at 3.74 Å) and 2 Cu at 3.73 Å [distorted BaSe₈ hexagonal bipyramid]", "Cu": "3 Se (2 at 2.38 and 1 at 2.40 Å) and 1 Sb at 2.98 Å [CuSe₃Sb, all to one side, with angles of 57 to 126°]", "Sb": "6 Se (5 at 2.62 to 2.94 and 1 at 3.46 Å) and 2 Cu at 2.98 and 3.26 Å", "Se1": "1 Cu at 2.38 Å, 2 Sb at 2.62 and 2.93 Å and 1 Ba at 3.25 Å", "Se2": "1 Cu at 2.40 Å, 3 Sb (1 at 2.66, 1 at 2.85 and 1 at 3.46 Å) and 1 Ba at 3.74 Å", "Se3": "1 Cu at 2.38 Å, 1 Se at 2.49 Å (Cu–Se–Se 104°), 1 Sb at 2.94 Å and 2 Ba at 3.27 and 3.28 Å"}, "shortest_distances_of_other_pairs_Å": {"Sb–Sb": 3.85}, "lowest_mixture_of_other_formulas": [{"formula": "BaSb2Se4", "space_group": "P2_1/c", "share_of_atoms": 0.636, "formation_energy_eV_per_atom": -0.944, "structure_is_from": "the Materials Project"}, {"formula": "CuSe", "space_group": "P-3m1", "share_of_atoms": 0.364, "formation_energy_eV_per_atom": -0.189, "structure_is_from": "our own calculations"}], "energy_above_that_mixture_meV_per_atom": 150}, "structure": {"cell": {"a": 6.063, "b": 7.335, "c": 8.585, "alpha": 77.52, "beta": 72.88, "gamma": 65.78}, "sites": [["Ba", "1a", 0, 0, 0], ["Cu", "2i", 0.4327, 0.1988, 0.6727], ["Sb", "2i", 0.1229, 0.2144, 0.4545], ["Se", "2i", -0.0046, 0.3812, 0.7242], ["Se", "2i", 0.2823, 0.8043, 0.5903], ["Se", "2i", 0.4087, 0.0748, 0.1321]], "relaxed_in": "r²SCAN+rVV10", "before_relaxation": {"source": "a calculated one from the Alexandria database", "space_group": "P-1", "cell": {"a": 6.184, "b": 7.463, "c": 8.774, "alpha": 77.21, "beta": 73.05, "gamma": 69.73}, "sites": [["Ba", "1a", 0, 0, 0], ["Cu", "2i", 0.4535, 0.1648, 0.672], ["Sb", "2i", 0.1256, 0.2195, 0.4489], ["Se", "2i", 0.0461, 0.3654, 0.7138], ["Se", "2i", 0.2662, 0.8347, 0.5886], ["Se", "2i", 0.4143, 0.0843, 0.1218]]}}, "notes_on_the_results": {"notes": ["With a gap as narrow as this crystal's, r²SCAN+rVV10 can put the wrong valley lowest, as it does in Ge.", "Through its 8 Se, Ba shares edges with 2 Ba, 2 Cu and 6 Sb, and corners with 4 Cu and 2 Sb. Through its 3 Se, Cu shares edges with 1 Ba and 2 Sb, and corners with 2 Ba and 2 Sb. Through its 6 Se, Sb shares edges with 3 Ba, 2 Cu and 3 Sb, and corners with 1 Ba, 2 Cu and 2 Sb (Sb–Se–Sb 165°).", "No moments survive from a start with parallel spins.", "The band gap is indirect, from a point near k = (0.33, 0.02, 0.2) to a point near k = (0.52, 0.29, 0.52). The least direct gap lies at a point near k = (0.5, 0.39, 0.51). Here k is in the reciprocal axes of the conventional cell."], "on_the_method": {"known_error": "On compounds with a large volume per atom in our tests, it missed measured formation enthalpies by 0.06 eV per atom and volumes by 1.7% on average. Its competing phases and elements may have used any of our builds. Put on one zero, their energies agreed within 0.13 meV per atom in nine of ten, but about one magnetic run in fifty ended in another state."}}, "run_times": {"relaxation_and_ground_state": ["The learned potential PET-MAD, first guess at the structure, which DFT may not use (11 atoms): 13 s on 4 vCPUs (AMD EPYC).", "r²SCAN+rVV10 single point, 3 runs (11 atoms): from 10 s (36 k-points, spin-polarised) to 16 s (144 k-points) on 16 vCPUs (AMD EPYC), summing to 36 s.", "r²SCAN+rVV10 single point (11 atoms, 48 k-points): 16 s on 4 vCPUs (AMD EPYC).", "r²SCAN+rVV10 relaxation (11 atoms, 60 k-points, 11 steps): 29 s on 16 vCPUs (AMD EPYC).", "r²SCAN+rVV10 single point with band energies, 4 runs (11 atoms, 75 k-points): from 11 s (bands at 15 k-points) to 22 s (bands at 239 k-points) on 16 vCPUs (AMD EPYC), summing to 59 s.", "r²SCAN+rVV10+SOC single point with band energies (11 atoms, 48 k-points, bands at 15 k-points): 20 s on 16 vCPUs (AMD EPYC).", "Together these used 40 vCPU-minutes."]}}